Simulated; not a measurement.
{"formula": "Co5CuAl6", "space_group": "Cmmm", "property": "electric field gradients and quadrupole couplings", "method": {"name": "r²SCAN", "program": "dft", "known_error": "In our tests on 74 crystals, none a known magnet or with a U, 83 quadrupole couplings lay typically 10% from the measured ones, but small ones can be far off, and in four salts with nearly degenerate d orbitals Fe's Mössbauer splittings were mostly 1.6 to 3 times too large."}, "notes": ["The gradients are for atoms at rest. Vzz is the tensor's principal value of largest size. A coupling is the size of eQVzz/h, for the isotope's tabulated quadrupole moment Q (Stone, IAEA, INDC(NDS)-0833, 2021). A site's number counts its element's sites in the structure's order.", "The gradients are those of the magnetic state, whose order, uneven filling of the orbitals or slight distortion can give a site a gradient or an asymmetry that the structure's symmetry forbids. Where it makes a site's atoms differ, the largest is given. An NQR line leaves out the hyperfine field of that order, which would split it.", "The remaining notes are on the crystal's structure and ground state.", "r²SCAN puts the magnetic metals Cr, Fe and Co too low in energy beside many of their compounds, so one that has been made can seem unstable, most of all where that element is among its competing phases.", "r²SCAN can give a metal moments that are too large, or that the real one lacks, and can choose the wrong order."], "caution": "The crystal's structure or ground state is in some doubt; see the notes after the results.", "values": {"sites": {"Co1": {"Vzz_1e21_V_per_m2": 1.83, "asymmetry": 0.03, "isotope": "59Co", "quadrupole_coupling_size_MHz": 18.6, "highest_NQR_line_MHz": 3.98}, "Co2": {"Vzz_1e21_V_per_m2": -0.37, "asymmetry": 0.02, "isotope": "59Co", "quadrupole_coupling_size_MHz": 3.8, "highest_NQR_line_MHz": 0.815}, "Co3": {"Vzz_1e21_V_per_m2": -1.14, "asymmetry": 0.4, "isotope": "59Co", "quadrupole_coupling_size_MHz": 11.6, "highest_NQR_line_MHz": 2.43}, "Cu": {"Vzz_1e21_V_per_m2": -0.82, "asymmetry": 0.12, "Vzz_axis": "along c", "isotope": "63Cu", "quadrupole_coupling_size_MHz": 4.37, "highest_NQR_line_MHz": 2.19}, "Al1": {"Vzz_1e21_V_per_m2": -0.75, "asymmetry": 0.58, "isotope": "27Al", "quadrupole_coupling_size_MHz": 2.64, "highest_NQR_line_MHz": 0.75}, "Al2": {"Vzz_1e21_V_per_m2": 0.42, "asymmetry": 0.77, "isotope": "27Al", "quadrupole_coupling_size_MHz": 1.51, "highest_NQR_line_MHz": 0.414}}}, "structure": {"cell": {"a": 4.077, "b": 12.239, "c": 5.639}, "sites": [["Co", "2a", 0, 0, 0], ["Co", "4i", 0, 0.3344, 0], ["Co", "4j", 0, 0.3355, 0.5], ["Cu", "2d", 0, 0, 0.5], ["Al", "4l", 0, 0.5, 0.2403], ["Al", "8n", 0, 0.1701, 0.2448]], "relaxed_in": "r²SCAN", "starting_structure": "a calculated one from the Alexandria database"}, "ground_state": {"method": "r²SCAN", "program": "dft", "energy_above_hull_meV_per_atom": 17, "magnetic_order": "ferrimagnetic", "kind_of_order_is_decided_in_this_method": false}, "notes_on_the_results": {"notes": ["By Löwdin's projections, Cu's d orbitals hold 9.69 electrons, and dxy + dx²−y² − (dxz + dyz)/2 − dz² is −0.01, with z along the axis of Vzz. These counts move charge from anions to cations, so they compare only between sites with like neighbours, and to about 0.03 electron. A positive imbalance makes Vzz more positive, but uneven p orbitals, which aren't counted, often outweigh it.", "At Co1, Co2, Co3, Al1 and Al2, a coarser mesh of k-points may change the gradient by up to a quarter, or by 0.04 × 10²¹ V/m² where it is small.", "The remaining notes are on the crystal's structure and ground state.", "The magnetic order is undecided, since the lowest states are too close to rank with confidence."]}, "run_times": {"this_property": ["r²SCAN single point with electric field gradients, 2 runs (12 atoms, spin-polarised): 40 s (576 k-points) and 91 s (1,344 k-points) on 16 vCPUs (AMD EPYC).", "r²SCAN single point (12 atoms, 576 k-points, spin-polarised): 53 s on 16 vCPUs (AMD EPYC).", "Together these used 49 vCPU-minutes."]}}